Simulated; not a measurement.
{"fragment": "HCO", "formula": "CHO", "covered_by": "(MeCp)*, 3 in the cell, or 1.7 a nm²", "abbreviations": {"MeCp": "methylcyclopentadienyl, C6H7"}, "face": "Rh(211)", "about": "Part of a network of reactions for the thermal atomic layer deposition of Rh on itself. The slab was cut from the crystal at rev-vdW-DF2's lattice (a = 3.811 Å), and is 8.4 Å thick, with its lowest 50% of atoms held. It has (111) terraces three atoms wide, between (100) steps. In rev-vdW-DF2's tests of this slab with Cl, CO and an adatom, a finer k-mesh than the energies' moved an energy of adsorption by up to 0.02 eV (1.3%), a wider cell (where the site was the same) by 0.006 eV (0.4%), and more held layers by 0.03 eV (1.7%), where the percentages are of those energies' mean size. The clean slab has no moment in rev-vdW-DF2, but r²SCAN+rVV10 has a magnetic state that is 2 meV an atom lower, which isn't used.", "method": "Plane-wave PAW DFT in our DFT code. rev-vdW-DF2 made the structures and vibrations, from starts that learned potentials proposed, and r²SCAN+rVV10, optB88-vdW and RPBE are single points on those structures. optB88-vdW is close kin to rev-vdW-DF2, so their agreement shows little. RPBE has no dispersion, so it binds large fragments too weakly, to the slab and to each other. A star marks what is adsorbed. Energies are electronic, with no zero-point energy unless they say so. PET-MAD ran with D3 dispersion. The slab is Rh120, with its lowest 60 atoms held, in a cell of 1.78 nm² by 25 Å, with a dipole correction. Its k-mesh is 2×2 shifted for structures and 2×2 shifted for energies, which are extrapolated from a Gaussian smearing of 0.2 eV. Each energy had a search for lower electronic states. rev-vdW-DF2's also tested for a magnet, and the other methods have spin only where it found one. In a bond or a structure the slab's atoms are marked (s) and the layer's (l), and z is from the slab's highest atom under the layer alone. Atoms count as bonded within 1.22 times the sum of their covalent radii plus 0.1 Å, and hollows of different stacking aren't told apart. Wavenumbers are with the slab held still, so by the reduced mass the stretch of a bond to one of its atoms is too low, by up to about half where that atom is much the lighter. The layer is held still too, so the stretch of a heavy atom's bond to one of its light atoms can be several times too low. The layer's copies are spectators, and whatever the equation names is added to them. Every structure has that same count, which stay whole on the slab but are arranged anew, and its energy is taken against the layer alone, as its own search arranged it, which needn't be the lowest way. What is added can squeeze the spectators into the rest of a small cell, which can cost more than on a wide face at this coverage. Only a metal atom that is added, bare or in a complex, may bond to spectators, and not if one of its ligands is their like. Any other bond to one counts as another species, and so as another step. Whether such a layer would form, or last at a process's temperature, isn't tested here.", "the_layer_alone_in_rev-vdW-DF2": {"copies_by_their_bonds": {"C to 1 Rh (×5)": 3}}, "known_errors": ["Against 9 binding energies of H, O and small molecules on Ru, Rh and Ir, derived from measurements, the mean absolute error was 0.33 eV (29% of the mean size) in rev-vdW-DF2, 0.49 (43%) in r²SCAN+rVV10, 0.33 (29%) in optB88-vdW and 0.29 (25%) in RPBE. In rev-vdW-DF2, all of them were too strong. RPBE's error is mostly that of NH₃ and two alkanes, which it binds too weakly or not at all. In rev-vdW-DF2, 7 differences between them of over 0.2 eV (0.61 on average) were 25% off, and 100% had the right sign. So rev-vdW-DF2 missed our pass mark (0.2 eV and 25%, with differences under 50% off and 85% right in sign). Trends between faces are barely tested. No measured case had a halogen, a precursor or a large ligand, or was on Mo or a compound.", "That check is of clean faces. Among spectators only two values were checked, water's binding among O on Ru and CO's barrier to burning among O on Rh (with 0.44 of a layer, against the measured 0.5), and the mean absolute error was 0.18 eV (20% of the mean size) in rev-vdW-DF2, 0.33 (37%) in r²SCAN+rVV10, 0.18 (21%) in optB88-vdW and 0.27 (30%) in RPBE. These are too few for a pass.", "A lower arrangement may exist. A fragment that is no step's reactant has seldom had such a start.", "Of 161 random states and tops on covered faces, a search twice as long from another seed found one lower by over 0.1 eV for 29 (18%), by 1.12 eV at most, and only a higher one for 25. It found one for 1 of the 2 that had none.", "In 14 random cases with no spin in the narrower cells, VASP's r²SCAN+rVV10 gave the saddles' heights over their two ends within 0.008 eV of this program's on average (1.0% of their mean size), and 0.04 eV at worst."], "search": "The learned potential PET-MAD relaxed 66 starts, and then 32 changes to the lowest. Some were set aside, as it broke up (4 starts); it bonded to a spectator (4 starts). Another learned potential relaxed the lowest again. DFT relaxed 4 of the proposed structures.", "reaction": "CH4(g) + H2O(g) → HCO* + 2.5 H2(g)", "its_energy_eV": {"covered": {"rev-vdW-DF2": 0.99, "r²SCAN+rVV10": 1.08, "optB88-vdW": 0.9, "RPBE": 1.54, "range": "0.64 eV, 57% of their mean size (0.18 eV without RPBE)", "signs": "agree"}, "clean": {"rev-vdW-DF2": 1.01, "r²SCAN+rVV10": 0.96, "optB88-vdW": 1.05, "RPBE": 1.9}}, "rise_from_the_clean_face_eV": {"rev-vdW-DF2": -0.02, "r²SCAN+rVV10": 0.12, "optB88-vdW": -0.15, "RPBE": -0.36, "range": "0.48 eV, 295% of their mean size (0.27 eV without RPBE)", "signs": "differ"}, "in_rev-vdW-DF2": {"bonded": "C to 1 Rh; O to 1 Rh", "bonded_on_the_clean_face": "C to 3 Rh; O to 2 Rh", "bonds_to_the_slab_Å": {"C1–Rh(s)": [1.91], "O3–Rh(s)": [2.13]}, "own_bonds_Å": {"C1–H2": 1.12, "C1–O3": 1.26}, "bader_charge_e": -0.33, "bader_charges_e": {"C1": 0.67, "H2": 0.06, "O3": -1.05}, "work_function_eV": {"the_layer_alone": 4.03, "with_it": 4.04}, "wavenumbers_cm-1": "60 188 208 338 537 709 1177 1393 2810", "to_the_nearest_spectators_Å": ["O3–H(l) 3.10", "C1–H(l) 3.59", "O3–H(l) 3.87"], "structure_Å": "C1 0.00 0.00 1.77; H2 0.25 -0.63 2.66; O3 -0.23 1.22 1.98; Rh(s) -0.03 -0.78 0.03; Rh(s) -0.54 1.85 -0.03; H(l) -2.45 3.38 2.08; H(l) 3.59 0.01 1.71; H(l) 2.54 3.92 1.77"}, "notes": ["Some of the clean face's values are from a cell of another width."], "run_times": ["a search for a fragment's layers with the learned potential PET-MAD (250 atoms): 10,582 s on 16 vCPUs (AMD EPYC).", "anneals by molecular dynamics, and relaxations with a learned potential, and not DFT (159 atoms): 96 s on one shared H100.", "relaxations with a learned potential, and not DFT, 2 runs (159 to 162 atoms): 2 s each on one shared H100.", "rev-vdW-DF2 relaxation of a slab in our DFT code, 9 runs (159 to 162 atoms): 249 to 1,196 s each on 16 vCPUs (AMD EPYC, Intel Xeon).", "rev-vdW-DF2 single point on a slab in our DFT code, with a search for lower electronic states, 6 runs (159 to 162 atoms): 102 to 1,087 s each on 16 vCPUs (AMD EPYC, Intel Xeon).", "a search for a fragment's poses with the learned potential PET-MAD (123 atoms): 238 s on 16 vCPUs (AMD EPYC).", "a search for a fragment's poses among spectators with the learned potential PET-MAD (162 atoms): 1,171 s on 16 vCPUs (Intel Xeon).", "r²SCAN+rVV10 single point on a slab in our DFT code, with a search for lower electronic states, 3 runs (159 to 162 atoms): 274 to 660 s each on 16 vCPUs (AMD EPYC, Intel Xeon).", "optB88-vdW single point on a slab in our DFT code, with a search for lower electronic states, 3 runs (159 to 162 atoms): 96 to 123 s each on 16 vCPUs (AMD EPYC).", "RPBE single point on a slab in our DFT code, with a search for lower electronic states, 3 runs (159 to 162 atoms): 78 to 156 s each on 16 vCPUs (AMD EPYC, Intel Xeon).", "rev-vdW-DF2 force constants of an adsorbate by finite differences in our DFT code (162 atoms): 1,990 s on 16 vCPUs (Intel Xeon)."]}